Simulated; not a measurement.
{"formula": "K4Ru2OCl10", "space_group": "I4/mmm", "property": "point defect", "of": {"defect": "O vacancy"}, "method": {"name": "r²SCAN+rVV10 supercell at one k-point, searched from several starting structures in PBEsol, corrected for its size, and set against HSE06's band edges", "program": "VASP 6.6.1, with our DFT code for the band edges and the permittivity, and pydefect 0.10.1 for the correction", "known_error": "Seven anion vacancies' levels were 0.6 eV from measured ones on average; formation energies were 0.5 eV off for Schottky and Frenkel pairs, nearly all in halides, and a like calculation of neutral oxygen vacancies was 0.8 eV off."}, "notes": ["Charges from +2 to −2 were calculated, in a supercell of 51 atoms whose images lie 9.8 Å apart. There, at one mean-value k-point, away from Γ, VASP relaxed 23 defect structures with PBEsol, and then, with r²SCAN+rVV10, the best at each charge that the defect held. A relaxation stops, often at its first step in the second functional, once it is predicted to gain under 4 meV more in the first or 8 meV in the second, and that gain is counted. One that runs out of steps may have up to 50 meV left. The size correction (after Kumagai and Oba) uses a static permittivity of 6.5 to 8.0 by axis.", "Each charge's spin was chosen at a k-point that splits degenerate levels, and in PBEsol unless another came close there, so a higher one may be the true one."], "caution": "Some of these results are doubtful; see the notes after them.", "structure": {"cell": {"a": 7.055, "c": 16.827}, "sites": [["K", "4c", 0, 0.5, 0], ["K", "4d", 0, 0.5, 0.25], ["Ru", "4e", 0, 0, 0.1059], ["O", "2a", 0, 0, 0], ["Cl", "4e", 0, 0, 0.2436], ["Cl", "16m", 0.2381, 0.2381, 0.114]], "relaxed_in": "r²SCAN+rVV10", "starting_structure": "a calculated one from the Materials Project"}, "values": {"stable_charges": null, "transition_levels": null, "formation_energy_with_fermi_level_at_valence_band_top_eV": null, "formation_energy_with_fermi_level_in_mid_gap_eV": null}, "ground_state": {"method": "r²SCAN+rVV10", "program": "our DFT code", "energy_above_hull_meV_per_atom": 0, "magnetic_order": "none"}, "notes_on_the_results": {"notes": ["The band edges are HSE06's, by our DFT code, 1.6 eV apart. Aligned by the mean electrostatic potential, HSE06's valence-band top lies 0.77 eV below r²SCAN+rVV10's, and its conduction-band bottom 0.08 eV above r²SCAN+rVV10's, whose gap is 0.72 eV with the supercell's settings. Unless it is said below, a deep level stays put while those edges move, so its depth changes by that edge's shift.", "The defect's levels aren't settled, since at a charge of −2 a run didn't finish or didn't settle.", "The study goes on without counting those runs of the defect, so none of the numbers below is settled. As the Fermi level rises through the gap, the defect's charge goes from +2 to +1, then 0. (+2/+1) lies 0.31 eV above the valence-band top and 1.26 eV below the conduction-band bottom. (+1/0) lies 0.90 eV above the valence-band top and 0.67 eV below the conduction-band bottom.", "At a charge of 0, its 2 nearest Ru (at first 1.78 Å away) move about 0.7 Å inwards. At a charge of +1, with three unpaired electrons and 78% of the atoms' spin on two Ru, its 2 nearest Ru (at first 1.78 Å away) move about 0.5 Å outwards. At a charge of +2, with four unpaired electrons and 73% of the atoms' spin on two Ru, its 2 nearest Ru (at first 1.78 Å away) move about 0.55 Å outwards.", "Formation energy, not settled: 1.63 eV with the Fermi level in mid-gap (0.54 eV at the valence-band top and 1.74 eV at the conduction-band bottom), with a chemical potential, counted from the element at 0 K, of −1.82 eV for O, in equilibrium with solid KCl from the Materials Project, solid RuO₂ from the Materials Project and solid K₃Ru₂Cl₉ (structure by analogy). By these energies the crystal can't form from Cl₂ and O₂ at 1000 K and 1 bar (−1.20 eV for Cl and −1.10 eV for O), so the growth that needs the least of those gases is taken, whether or not it is the best.", "At a charge of +2 the defect can capture an electron from the conduction-band bottom, which frees 1.26 eV. Its luminescence isn't settled, since its levels aren't, so these numbers are only for information. The atoms then move, by 2.0 amu^½ Å in mass-weighted distance, and give 0.32 eV to phonons, so the emission peaks at 0.94 eV. Of that relaxation, 0.18 eV is the correction for the cell's size, mostly for the ions' polarisation beyond it. The motion and its forces are only those within the cell. By the forces that set off that motion, the phonons' mean energy is 28 meV, and so the Huang–Rhys factor is 11. That makes the band 0.22 eV wide at half its height in the cold, and 0.32 eV at 300 K. The two states' parabolas cross 0.69 eV up, which is the classical barrier to capture without light. Any error in HSE06's gap passes into these energies.", "At a charge of 0 and −2 at least one starting structure didn't settle, or rearranged the whole cell, and is left out. The spin isn't settled, since with five unpaired electrons the charge of +1 lies only about 0.01 eV higher than with three.", "The remaining notes are on the crystal's structure and ground state.", "At its size, the gap in r²SCAN+rVV10 is typically 20 to 40% too narrow, by our tests, and can be under half the real one."]}, "run_times": {"this_property": ["Our DFT code, r²SCAN single point, 2 runs (17 atoms): 10 s (32 k-points) and 21 s (147 k-points) on 4 vCPUs (AMD EPYC).", "Our DFT code, r²SCAN single point with band energies (17 atoms, 75 k-points, bands at 36 k-points): 9 s on 16 vCPUs (AMD EPYC).", "Our DFT code, r²SCAN single point with band energies (17 atoms, 75 k-points, bands at 14 k-points): 19 s on 4 vCPUs (AMD EPYC).", "Our DFT code, HSE06 single point with band energies (17 atoms, 32 k-points, bands at 1 k-point): 99 s on 16 vCPUs (AMD EPYC).", "Our DFT code, r²SCAN single point with band energies (17 atoms, 75 k-points, bands at 4 k-points): 17 s on 4 vCPUs (Intel Xeon).", "Our DFT code, r²SCAN DFPT Γ-point phonons, permittivity and Born charges with their ground state (17 atoms, 147 k-points, further k-points of its own for the field's response): 84 s on 16 vCPUs (AMD EPYC).", "pydefect, finite-size charge corrections, 25 runs: 2 to 4 s each on 4 vCPUs (AMD EPYC), summing to 77 s.", "Its runs, timed or not, include those on the perfect crystal, and any on an element, but not those behind its hull of competing phases."]}}